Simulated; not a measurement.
{"formula": "K5CuAs2", "space_group": "P6_3/mmc", "property": "band gap under pressure", "method": {"name": "r²SCAN+rVV10, from cells of slightly less and more volume with the shape and atoms relaxed, at 0 K", "program": "dft", "known_error": "In our tests of r²SCAN on nine mostly stiff crystals without moments, the gap's dE/d ln V was on average 1.0 eV from the measured one and its dE/dP 7 meV per GPa, though a soft crystal's error per GPa can be many times that."}, "caution": "Some of these results are doubtful; see the notes after them.", "values": {"gap_slope_with_pressure_meV_per_GPa": 111, "gap_slope_with_log_volume_eV": -2.17, "least_direct_gap_slope_with_log_volume_eV": -2.63, "hydrostatic_bulk_modulus_GPa": 19.6}, "structure": {"cell": {"a": 5.686, "c": 18.625}, "sites": [["K", "2c", "1/3", "2/3", 0.25], ["K", "4e", 0, 0, 0.1472], ["K", "4f", "1/3", "2/3", 0.05], ["Cu", "2d", "1/3", "2/3", 0.75], ["As", "4f", "1/3", "2/3", 0.6266]], "relaxed_in": "r²SCAN+rVV10", "starting_structure": "a calculated one from the Materials Project"}, "ground_state": {"method": "r²SCAN+rVV10", "program": "dft", "energy_above_hull_meV_per_atom": 0, "band_gap_eV": 0.62, "magnetic_order": "none"}, "notes_on_the_results": {"notes": ["With 2% less and more volume (steps of 0.02 in ln V), and the shape and atoms relaxed, the pressure changes by +0.41 and −0.37 GPa, which is a bulk modulus of 19.6 GPa. Each 1% of volume changes a by 0.34% and c by 0.31%.", "The r²SCAN+rVV10 gap changes by +43 meV when squeezed and by −44 meV when stretched, so dE/d ln V is −2.17 eV and dE/dP is 110.7 meV per GPa.", "The least direct gap changes by +53 meV when squeezed and by −52 meV when stretched, so its dE/d ln V is −2.63 eV and its dE/dP is 134.0 meV per GPa.", "In this method a strain lowers the structure's energy, so it is mechanically unstable, and these results are for it with its symmetry kept.", "The remaining notes are on the crystal's structure and ground state.", "At its size, the gap in r²SCAN+rVV10 is typically 20 to 40% too narrow, by our tests, and can be under half the real one."]}, "run_times": {"this_property": ["r²SCAN+rVV10 relaxation in a fixed cell, 5 runs (16 atoms, 98 k-points): from 11 s (1 step) to 21 s (4 steps) on 16 vCPUs (AMD EPYC), summing to 77 s.", "r²SCAN+rVV10 single point with band energies, 3 runs (16 atoms, 72 k-points, bands at 21 k-points): 9 to 13 s each on 16 vCPUs (AMD EPYC), summing to 34 s.", "Together these used 30 vCPU-minutes."]}}